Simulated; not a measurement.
{"title": "H₂O breaking the Si–N back bond of (*N)₂SiF₂, on amorphous Si₃N₄ with 4.3 NH₂ and 4.3 NH per nm² (after 1 HF), at site 3", "sort": "cleavage of a back bond", "process": "chemical etching, by neutral molecules or atoms in a vacuum, with no ions, light or solvent", "equation": "(*N)₂SiF₂ + H₂O(g) → (*N)SiF₂(OH) + *NH", "notation": "A star marks an atom that is bound to the rest of the solid, a dot a dangling bond, and (g) one molecule or atom in the gas.", "surface": "amorphous Si₃N₄ with 4.3 NH₂ and 4.3 NH per nm². On the reacting Si atom, F took the place of NH₂. The surface had already been through (*N)₃SiF + HF(g) → (*N)₂SiF₂ + *NH. Each earlier step gave the lowest such product that a search found, whatever its barrier. The values are those of this slab's site 3 alone, and a glass's other sites can differ widely, even with the same formula.", "molecules": ["H₂O, water"], "series": [{"series": "A molecule breaks one of a surface atom's bonds (the proton's relay: none; the surface: amorphous Si₃N₄ with 4.3 NH₂ and 4.3 NH per nm²; the site: 3; the bond: to *N (a back bond); the atom's end groups: F₂; the atom's bonds to the solid: 2; the earlier steps: 1 × HF)", "what_changes": "the etchant", "here": "H₂O"}, {"series": "A molecule breaks one of a surface atom's bonds (the etchant: H₂O; the proton's relay: none; the atom's end groups: F₂; the atom's bonds to the solid: 2; the earlier steps: 1 × HF; the kind of bond: one to the solid)", "what_changes": "the surface and its site, and where an atom has unlike bonds the one that breaks", "here": "amorphous Si₃N₄ with 4.3 NH₂ and 4.3 NH per nm²; site 3; (*N)₂SiF₂; bond to *N (a back bond)"}, {"series": "A molecule breaks one of a surface atom's bonds (the etchant: H₂O; the proton's relay: none; the surface: amorphous Si₃N₄ with 4.3 NH₂ and 4.3 NH per nm²; the site: 3; the atom's end groups at first: F; the kind of bond: one to the solid; the earlier steps' gas: HF)", "what_changes": "the number of earlier steps on that atom", "here": "1, (*N)₂SiF₂, bond to *N (a back bond)"}], "method": {"slab": "The slab was cut from a glass that learned NEP potentials quenched from the melt, and that r²SCAN+rVV10 relaxed to zero stress. Its lower part is held, and the cut bonds there are capped with H. The learned PET-MAD-S 1.6 annealed both the glass and the slab's top, and r²SCAN+rVV10 then chose among several forms. For this record DFT relaxed all but the 39 held atoms of the slab's 105 (Si₃₁N₄₅H₂₇F₂), in a periodic cell of 10.73 by 10.87 Å at 87° (1.16 nm²) that is 22.5 Å high. The cell's sides and the held atoms' places were set beforehand, with our DFT code, another plane-wave PAW code.", "dft": "Plane-wave PAW DFT in VASP 6.6.1, with a cutoff of 500 eV, the Γ point alone, Gaussian smearing of 0.01 eV and a dipole correction. Each gas is one molecule in a box, at the same cutoff. The PAW datasets are VASP's F_GW_new, H_GW, N_GW_new, O_GW_new and Si, whose projectors are applied in real space on slabs. Structures were converged on r²SCAN+rVV10's own forces, to 0.03 eV/Å unless a doubt says otherwise, by our optimiser, in which a learned potential only chooses the next point. Each energy is then a single point from a fresh start, with its total moment held at a whole number. Where a closed shell on a slab had orbitals that polarise easily, or a narrow gap, a start with opposed moments was tried too, and a triplet if that won, if the gap was narrow or, in r²SCAN+rVV10, if one atom had filled and empty levels close together. A molecule with a small gap was tried at other total moments. Other methods began from r²SCAN+rVV10's moments, and on a slab kept an open shell's total. The lowest state is given, and that search can miss a lower one. The values in HSE06-D3(BJ), rev-vdW-DF2 and RPBE are such single points on r²SCAN+rVV10's structures, and not those methods' own minima or saddles. RPBE has no dispersion term, so can put a state that dispersion binds, as it does a large adsorbed molecule, far too high. Short launches in RPBE start each run, seed its spins, and print the charges of r²SCAN+rVV10's orbitals, which they then hold still. Their energies and forces, of which VASP can warn, aren't used. HSE06's exact exchange is on VASP's coarser grid (PRECFOCK = Fast), which by an estimate puts about 1% of such cases off by 0.02 to 0.05 eV, or over 10% of a small value.", "search": "Paths were searched with the potential PET-MAD (PET-MAD-S 1.6, learned from r²SCAN without spin), with D3(BJ) added. From 2 choices of reacting atoms it relaxed 168 poses with the bonds half made, tried to climb from 18 of them to saddles, and drove the bonds from 16 other starts, and found 27 paths, repeats included. 5 of the lowest paths were then tried in DFT. The record gives one that runs downhill from the gas if there is one, and otherwise the lowest, preferring those without side reactions. Each saddle has a negative curvature in DFT, and was followed down on both sides. A lower path, or another reaction altogether, may exist. Any barrier between the gas and the path's start wasn't searched for in DFT. Beside those counts, a second search from 26 new starts, with another learned potential, offered DFT two further paths. The lowest product was also sought by a second search, from new starts. Adsorbed forms were then sought again, by 268 relaxations on PET-MAD, this time also keeping those in which a proton passes to a base. DFT relaxed 1 of the new forms, which gave the adsorbed complex. That further search for adsorbed forms also began on N atoms within 5.8 Å of the reacting atom, as it did in only a few like steps. It gave a distant form, in which the gas lies 5.2 Å from the nearest of the surface's reacting atoms.", "clusters": "A value “on a cluster” is the slab's in HSE06-D3(BJ), plus the named method's less HSE06-D3(BJ)'s on H13F2N5OSi4, which is cut from each structure around the reacting atoms, with H on its 10 cut bonds. A gas is its own cluster. Those runs are PySCF's, all-electron and scalar-relativistic (X2C), with density fitting and no counterpoise correction. The functionals are in x2c-TZVPPall with added diffuse functions, and the VV10 and rVV10 terms are evaluated on densities that were converged without them. Whatever the cluster leaves out, such as most of a molecule's binding by dispersion, stays the hybrid's. As a test of the cut, the change from r²SCAN+rVV10 to HSE06-D3(BJ) in the barrier differs by 0.06 eV between cluster and slab, or 3% of that value. In six steps of deposition, ωB97M-V's values on a cluster lay a mean 0.07 eV (6%) from its values on the whole slab in our DFT code, mostly binding more, and 0.19 eV (25%) for one adsorption.", "zero_point_terms": "They are harmonic, from the vibrations of 10 atoms at and around the reacting bonds, with all the others held. DFT's are from central differences of 0.03 Å, which soften the turning of an X–H, so that a free H₂'s or HF's reads up to about 200i cm⁻¹. "}, "known_errors": ["Where 17 saddles from the same search were set against experiments, mostly for small molecules on silicon and metals, r²SCAN+rVV10's energy from the gas was off by 0.38 eV on average (70% of their mean size), and too low in 16. Against seven measured activation energies of eliminations from silanes, halodisilanes and germanes in the gas, r²SCAN+rVV10 with zero-point terms was off by 0.18 eV on average (8%), and missed our mark on the changes between like reactions (0.28 eV off, or about 100% of their mean size). On those molecules ωB97M-V (7%) and CCSD(T) (5%) met our marks. The highest step of one atom's removal didn't predict the measured activation energies of eight whole etches of Si and SiO₂, and missed our mark. Three of those, all by halogens or their atoms, had a stage for which no path to a stable product was found, and the other five were off by 0.8 eV on average (about 80%). These checks, and any counts of repeated searches, are from calculations in our DFT code, another code. The quickest 26 of 28 steps that were searched afresh in both codes had the same sort of outcome, though in one a search found only a part of the path. Their r²SCAN+rVV10 barriers and other energies differed by a mean 0.018 eV (under 2%), and by at most 0.05 eV but for two reaction energies (0.13 and 0.28 eV), whose searches probably found different products. The other 2 weren't compared.", "In a random 44 steps with a whole barrier, a harder search from another seed moved that by a mean 0.04 eV (3%), and lowered no highest saddle by over 0.05 eV, but in two it found only a barrier 0.3 or 0.5 eV (5 or 48%) higher. Of eight with a partial or stray path, it lowered one by 1.05 eV (75% of those barriers' mean). Of 11 with no barrier, it gave a saddle in one. ", "Energies are electronic ones, extrapolated to no smearing, with no zero-point, thermal or entropy terms and no spin–orbit coupling. They hold for this slab and coverage, and the slab's size wasn't varied for this case.", "A lower adsorbed form may still lie nearby. ", "A surface that earlier steps prepared may not be in its lowest form. "], "doubts": ["This is one patch of 1.2 nm² of one glass, whose sites differ from each other and from other patches'. Its top has tetrahedra that share an edge, which may be unusually reactive."], "reacting_bonds": {"mechanism_searched": "The reacting Si atom gains OH, and the N atom from which it parts gains H.", "site_and_mechanism": "directly", "bonds_to_form": ["Si63–O106", "N66–H107"], "bonds_to_break": ["O106–H107", "Si63–N66"]}, "outcome": "One saddle was found on the path.", "values": [{"quantity": "barrier", "definition": "The energy of the saddle less that of the adsorbed complex. The path itself starts 0.26 eV above the latter, and no barrier between those two was calculated.", "eV": {"r²SCAN+rVV10": 1.85, "HSE06-D3(BJ)": 1.88, "rev-vdW-DF2": 1.76, "RPBE": 1.86, "ωB97M-V on a cluster": 1.97}, "agreement": "The slab's 3 methods with dispersion span 0.12 eV, or 6% of r²SCAN+rVV10's value.", "zero_point_term_to_add_eV": {"r²SCAN+rVV10": -0.1}}, {"quantity": "saddle's energy from the gas", "definition": "The energy of the saddle less that of the reactants apart. It's negative where the saddle lies below the gas's level.", "eV": {"r²SCAN+rVV10": 1.15, "HSE06-D3(BJ)": 1.22, "rev-vdW-DF2": 1.13, "RPBE": 1.66, "ωB97M-V on a cluster": 1.32}, "agreement": "The slab's 3 methods with dispersion agree on the sign, and span 0.09 eV, or 8% of r²SCAN+rVV10's value. RPBE, without dispersion, has the same sign as r²SCAN+rVV10.", "zero_point_term_to_add_eV": {"r²SCAN+rVV10": 0.0}}, {"quantity": "reverse barrier", "definition": "The energy of the saddle less that of the path's end.", "eV": {"r²SCAN+rVV10": 0.49, "HSE06-D3(BJ)": 0.52, "rev-vdW-DF2": 0.41, "RPBE": 0.43, "ωB97M-V on a cluster": 0.59}, "agreement": "The slab's 3 methods with dispersion span 0.11 eV, or 22% of r²SCAN+rVV10's value.", "zero_point_term_to_add_eV": {"r²SCAN+rVV10": -0.12}}, {"quantity": "adsorption energy", "definition": "The energy of the adsorbed complex less that of the reactants apart. It's negative where the gas binds, before it reacts. Only places near the reacting sites were searched.", "eV": {"r²SCAN+rVV10": -0.7, "HSE06-D3(BJ)": -0.66, "rev-vdW-DF2": -0.64, "RPBE": -0.2, "ωB97M-V on a cluster": -0.65}, "agreement": "The slab's 3 methods with dispersion agree on the sign, and span 0.06 eV, or 9% of r²SCAN+rVV10's value. RPBE, without dispersion, has the same sign as r²SCAN+rVV10.", "zero_point_term_to_add_eV": {"r²SCAN+rVV10": 0.11}}, {"quantity": "reaction energy", "definition": "The energy of the path's end less that of the reactants apart. It's negative where the step releases energy. The product is the minimum in which this path ends, and may not be the lowest.", "eV": {"r²SCAN+rVV10": 0.66, "HSE06-D3(BJ)": 0.71, "rev-vdW-DF2": 0.72, "RPBE": 1.23, "ωB97M-V on a cluster": 0.73}, "agreement": "The slab's 3 methods with dispersion agree on the sign, and span 0.06 eV, or 9% of r²SCAN+rVV10's value. RPBE, without dispersion, has the same sign as r²SCAN+rVV10.", "zero_point_term_to_add_eV": {"r²SCAN+rVV10": 0.12}}, {"quantity": "reaction energy to the lowest product found", "definition": "The same equation's energy, to the lowest product of a separate search over sites and conformers, which a learned potential proposed and DFT relaxed. No path to that product was calculated. This case's series take this value. Its route or site: directly. In it N45 is bonded to H107, Si40 and Si42; Si63 is bonded to F103, F104, O106 and N66; O106 is bonded to H108 and Si63; H107 is bonded to N45.", "eV": {"r²SCAN+rVV10": -1.16, "HSE06-D3(BJ)": -1.04, "rev-vdW-DF2": -1.02, "RPBE": -0.79}, "agreement": "The slab's 3 methods with dispersion agree on the sign, and span 0.14 eV, or 12% of r²SCAN+rVV10's value. RPBE, without dispersion, has the same sign as r²SCAN+rVV10."}], "rate_constants": {"about": "log₁₀ of rates in s⁻¹ over one saddle at one site, by harmonic transition-state theory. Each takes its method's energies, and r²SCAN+rVV10's quantum vibrations of the atoms that the zero-point terms cover, with those under 50 cm⁻¹ raised to that. The spread is that of the methods with dispersion. It isn't the whole error, since tunnelling, other paths, anharmonic motion and the other atoms' entropy are left out. None is given where a barrier is too low for the theory, or from a molecule that the method binds by under 3kT. They haven't been checked against measurements, and aren't rates of growth or etching.", "tables": [{"of": "From the gas over the saddle. It's for a free site and an ideal gas at 1 Torr, and holds while adsorbed molecules mostly desorb again. None is given where they would mostly fill the site. ", "rates": [{"celsius": 25, "log10_per_second": {"r²SCAN+rVV10": -17.3, "HSE06-D3(BJ)": -18.6, "rev-vdW-DF2": -16.9, "RPBE": -25.9, "ωB97M-V on a cluster": -20.2}, "spread_in_decades": 3.3}, {"celsius": 250, "log10_per_second": {"r²SCAN+rVV10": -9.2, "HSE06-D3(BJ)": -9.9, "rev-vdW-DF2": -8.9, "RPBE": -14.1, "ωB97M-V on a cluster": -10.8}, "spread_in_decades": 1.9}, {"celsius": 600, "log10_per_second": {"r²SCAN+rVV10": -4.7, "HSE06-D3(BJ)": -5.1, "rev-vdW-DF2": -4.5, "RPBE": -7.6, "ωB97M-V on a cluster": -5.7}, "spread_in_decades": 1.2}]}, {"of": "From the adsorbed complex over the saddle. The molecule can desorb instead, so this doesn't rank gases by how readily they react. ", "rates": [{"celsius": 25, "log10_per_second": {"r²SCAN+rVV10": -17.3, "HSE06-D3(BJ)": -17.9, "rev-vdW-DF2": -15.8, "RPBE": -17.5, "ωB97M-V on a cluster": -19.4}, "spread_in_decades": 3.6}, {"celsius": 250, "log10_per_second": {"r²SCAN+rVV10": -4.6, "HSE06-D3(BJ)": -4.9, "rev-vdW-DF2": -3.8, "RPBE": null, "ωB97M-V on a cluster": -5.8}, "spread_in_decades": 2.0}, {"celsius": 600, "log10_per_second": {"r²SCAN+rVV10": 2.1, "HSE06-D3(BJ)": 1.9, "rev-vdW-DF2": 2.6, "RPBE": null, "ωB97M-V on a cluster": 1.4}, "spread_in_decades": 1.2}]}, {"of": "Backwards from the path's end over the saddle.", "rates": [{"celsius": 25, "log10_per_second": {"r²SCAN+rVV10": 6.3, "HSE06-D3(BJ)": 5.8, "rev-vdW-DF2": 7.6, "RPBE": 7.2, "ωB97M-V on a cluster": 4.5}, "spread_in_decades": 3.1}, {"celsius": 250, "log10_per_second": {"r²SCAN+rVV10": 9.1, "HSE06-D3(BJ)": 8.8, "rev-vdW-DF2": 9.8, "RPBE": 9.6, "ωB97M-V on a cluster": 8.1}, "spread_in_decades": 1.7}, {"celsius": 600, "log10_per_second": {"r²SCAN+rVV10": 10.6, "HSE06-D3(BJ)": 10.4, "rev-vdW-DF2": 11.1, "RPBE": 10.9, "ωB97M-V on a cluster": 10.0}, "spread_in_decades": 1.1}]}]}, "states": {"about": "All of these are r²SCAN+rVV10's, unless a key names another method. An atom's number is its place in the cell, and a bonded neighbour is any atom within about 1.3 times the sum of the covalent radii, which at a saddle can be a mere contact. Energies count from the surface before the step, with any arriving gas far away. An imaginary wavenumber is from DFT's curvature along a direction that the optimiser's model gave, so its size is roughly a lower limit. Stiff vibrations are the harmonic ones above 1300 cm⁻¹, of the atoms around the reacting bonds alone. A slab's gap and edges are those of the whole thin slab at its k-points, surface states and underside included, so they aren't the material's own. Where a molecule has no bound empty level, its LUMO is a state of its box. The dipole is the whole cell's, and is positive where its positive end is on top. Bader's charges are from VASP's smooth valence density, in basins that critic2 found, and in tests lay up to 0.23 e from those of our DFT code (about 6% of Si's, and 10% of H's). ", "in_order": [{"state": "the surface before the step", "is": "a minimum", "lengths_Å": {"Si63–N66": 1.73}, "bonded_neighbours_Å": {"Si63": "F104 1.59, F103 1.61, N66 1.73, N45 1.75", "N66": "Si63 1.73, Si71 1.76, Si51 1.76"}, "bader_charges_e": {"Si63": 3.18, "N66": -2.32}, "gap_eV": {"r²SCAN+rVV10": 4.02, "HSE06-D3(BJ)": 4.71}, "band_edges_from_the_vacuum_eV": {"r²SCAN+rVV10": {"highest_filled": -4.9, "lowest_empty": -0.87}, "HSE06-D3(BJ)": {"highest_filled": -5.53, "lowest_empty": -0.82}}, "dipole_e_Å": 0.2}, {"state": "the arriving gas", "is": "a molecule of H₂O", "lengths_Å": {"O106–H107": 0.96}, "stiff_vibrations_per_cm": [1629, 3778, 3882], "bonded_neighbours_Å": {"O106": "H107 0.96, H108 0.96", "H107": "O106 0.96"}, "bader_charges_e": {"O106": -1.25, "H107": 0.62}, "homo_lumo_gap_eV": {"r²SCAN+rVV10": 7.19, "HSE06-D3(BJ)": 7.95}}, {"state": "the adsorbed complex", "is": "a minimum off the path, the lowest that was found with the gas whole, which may lie at another site", "energy_eV": -0.7, "lengths_Å": {"O106–H107": 0.98, "H107–N72": 1.96, "O106–H102": 2.02}, "stiff_vibrations_per_cm": [1677, 3426, 3648], "bonded_neighbours_Å": {"N72": "H90 1.01, Si69 1.75, Si59 1.77", "H102": "N100 1.02", "O106": "H108 0.97, H107 0.98", "H107": "O106 0.98"}, "bader_charges_e": {"N72": -1.96, "H102": 0.49, "O106": -1.31, "H107": 0.64, "sum over the atoms from the gas": -0.05}, "gap_eV": {"r²SCAN+rVV10": 4.13, "HSE06-D3(BJ)": 4.92}, "dipole_e_Å": -0.11}, {"state": "the path's start", "is": "a minimum", "energy_eV": -0.44, "lengths_Å": {"Si63–O106": 3.61, "N66–H107": 2.17, "O106–H107": 0.97, "Si63–N66": 1.73}}, {"state": "the saddle", "is": "a saddle", "energy_eV": 1.15, "lengths_Å": {"Si63–O106": 1.95, "N66–H107": 1.33, "O106–H107": 1.16, "Si63–N66": 2.1}, "angles_deg": {"H107–O106–Si63": 77, "N66–Si63–O106": 71, "O106–H107–N66": 142, "Si63–N66–H107": 69}, "imaginary_wavenumber_per_cm": 714, "stiff_vibrations_per_cm": [1442, 1783, 3767], "bonded_neighbours_Å": {"Si63": "F104 1.62, F103 1.64, N45 1.87, N54 2.00, N66 2.10, O106 1.95", "N66": "H107 1.33, Si51 1.72, Si71 1.73, Si63 2.10", "O106": "H108 0.97, H107 1.16, Si63 1.95", "H107": "O106 1.16, N66 1.33"}, "bader_charges_e": {"Si63": 3.18, "N66": -2.17, "O106": -1.34, "H107": 0.57, "sum over the atoms from the gas": -0.13}, "gap_eV": {"r²SCAN+rVV10": 3.95, "HSE06-D3(BJ)": 4.65}, "dipole_e_Å": 0.22, "other_bonds_since_the_reactants": "N54–Si63 formed"}, {"state": "the path's end", "is": "a minimum", "energy_eV": 0.66, "lengths_Å": {"Si63–O106": 1.71, "N66–H107": 1.04, "O106–H107": 1.65, "Si63–N66": 2.85}, "stiff_vibrations_per_cm": [1344, 3103, 3796], "bonded_neighbours_Å": {"Si63": "F103 1.62, F104 1.63, O106 1.71, N45 1.83, N54 2.05", "N66": "H107 1.04, Si51 1.70, Si71 1.71", "O106": "H108 0.96, Si63 1.71", "H107": "N66 1.04"}, "bader_charges_e": {"Si63": 3.19, "N66": -2.06, "O106": -1.43, "H107": 0.51, "sum over the atoms from the gas": -0.27}, "gap_eV": {"r²SCAN+rVV10": 3.96, "HSE06-D3(BJ)": 4.7}, "dipole_e_Å": 0.19, "other_bonds_since_the_reactants": "N54–Si63 formed"}]}, "structures": {"about": "Positions in Å of the reacting groups and the atoms that hold them, with the vacuum along +z. The minima and saddles are r²SCAN+rVV10's. The slab is periodic in its plane, so two bonded atoms may be printed a cell apart.", "the path's start": "N45 2.39 5.38 11.41; Si51 3.69 2.45 11.62; N54 4.68 3.78 11.56; Si63 2.19 4.50 12.90; N66 2.35 2.78 12.74; Si71 1.26 1.47 13.25; F103 3.39 4.97 13.87; F104 0.97 4.94 13.82; O106 3.73 2.57 15.53; H107 3.41 2.54 14.61; H108 3.64 3.51 15.75", "the saddle": "N45 2.33 5.43 11.39; Si51 3.54 2.43 11.66; N54 4.21 3.97 11.98; Si63 2.67 4.67 13.06; N66 2.23 2.64 12.75; Si71 1.18 1.36 13.26; F103 3.54 5.90 13.70; F104 1.28 4.95 13.85; O106 3.36 3.64 14.57; H107 2.86 2.82 13.91; H108 2.78 3.82 15.32", "the path's end": "N45 2.42 5.53 11.49; Si51 3.49 2.45 11.70; N54 4.19 3.99 12.04; Si63 2.97 5.14 13.20; N66 2.13 2.46 12.72; Si71 1.12 1.20 13.28; F103 4.09 6.20 13.69; F104 1.62 5.71 13.93; O106 3.27 4.02 14.46; H107 2.53 2.82 13.60; H108 2.69 4.19 15.20"}, "run_times": ["search for the lowest product with the learned potential PET-MAD and D3(BJ), 2 runs (105 to 108 atoms): 517 to 641 s each on 16 vCPUs (AMD EPYC).", "relaxations with the learned potential PET-MAD and D3(BJ) (105 atoms): 721 s on 8 vCPUs (AMD EPYC).", "search for the step's paths with the learned potential PET-MAD and D3(BJ) (108 atoms): 4,530 s on 16 vCPUs (AMD EPYC).", "starts for a second search with the learned potential PET-MAD and D3(BJ) (108 atoms): 579 s on 8 vCPUs (AMD EPYC).", "searches for saddles and their ends with a learned potential, and not DFT (108 atoms): 66 s on one shared H100.", "single points on a second search's paths with the learned potential PET-MAD and D3(BJ) (108 atoms): 304 s on 4 vCPUs (AMD EPYC).", "first guesses at the step's saddles with the learned potential PET-MAD and D3(BJ) (108 atoms): 350 s on 16 vCPUs (AMD EPYC).", "relaxations with a learned potential, and not DFT (108 atoms): 55 s on one shared H100.", "checks of the proposed structures with the learned potential PET-MAD and D3(BJ) (108 atoms): 29 s on 8 vCPUs (Intel Xeon).", "search for adsorbed complexes with the learned potential PET-MAD and D3(BJ), 2 runs (108 atoms): 605 to 843 s each on 16 vCPUs (AMD EPYC).", "single points of a molecule or a capped cluster in HSE06-D3(BJ), ωB97M-V, r²SCAN+rVV10, in a triple-zeta basis, in PySCF, 4 runs (22 to 25 atoms): 144 to 207 s each on 16 vCPUs (Intel Xeon).", "single points of a molecule or a capped cluster in HSE06-D3(BJ), ωB97M-V, r²SCAN+rVV10, in a triple-zeta basis, in PySCF (3 atoms): 12 s on 8 vCPUs (AMD EPYC)."]}